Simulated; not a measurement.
{"formula": "Ce3Ag4Sn4", "space_group": "Immm", "property": "Mössbauer parameters", "of": {"nucleus": "119Sn"}, "method": {"name": "r²SCAN", "program": "dft", "known_error": "In our tests its isomer shifts missed 27 measured ones by 0.12 mm/s on average, and its splittings were typically a quarter off, and too large for tin(II)."}, "notes": ["The parameters are for atoms at rest. Velocities are for the γ ray of 23.87 keV. The splitting has the sign of eQVzz, for the excited level's tabulated quadrupole moment Q of −132 mb (Stone, IAEA, INDC(NDS)-0833, 2021). A site's number counts its element's sites in the structure's order.", "The hyperfine field rests on the calculated magnetic order, leaves out its orbital and dipolar parts, and isn't given as a value. At Sb in Pd₂MnSb it was 15% too large (Phys. Rev. C 13, OSTI 7362589).", "The isomer shift is against CaSnO₃ or SnO₂, from the density at the nucleus by a straight line that is fitted to the measured shifts of 27 sites. How well it ranks similar crystals hasn't been tested.", "Spin–orbit coupling is left out, which can move the gradients at and beside Ce and Sn. In our tests it moved some heavy elements' by next to nothing, and Bi's in Bi₂Se₃ by over half.", "The gradients are those of the magnetic state, whose order, uneven filling of the orbitals or slight distortion can give a site a gradient or an asymmetry that the structure's symmetry forbids.", "Where the asymmetry is near 1, the signs and Vzz's axis say little.", "The remaining notes are on the crystal's structure and ground state.", "r²SCAN leaves the 4f electron of trivalent Ce at the Fermi level, which can make an insulator a metal. A partly filled 4f shell has several states in r²SCAN, and a calculation can end in one that is up to 0.1 eV per atom above the lowest.", "r²SCAN can give a metal moments that are too large, or that the real one lacks, and can choose the wrong order."], "values": {"sites": {"Sn1": {"isomer_shift_mm_per_s": 1.84, "quadrupole_splitting_mm_per_s": -1.07, "Vzz_1e21_V_per_m2": 11.5, "asymmetry": 0.86, "Vzz_axis": "along b (towards a neighbouring Sn)", "contact_hyperfine_field_T": null}, "Sn2": {"isomer_shift_mm_per_s": 1.76, "quadrupole_splitting_mm_per_s": -1.06, "Vzz_1e21_V_per_m2": 11.5, "asymmetry": 0.87, "Vzz_axis": "along b", "contact_hyperfine_field_T": null}}, "mean_isomer_shift_mm_per_s": 1.8}, "structure": {"cell": {"a": 4.717, "b": 7.391, "c": 15.652}, "sites": [["Ce", "2a", 0, 0, 0], ["Ce", "4j", 0.5, 0, 0.3689], ["Ag", "8l", 0, 0.3073, 0.3311], ["Sn", "4h", 0, 0.193, 0.5], ["Sn", "4i", 0, 0, 0.2161]], "relaxed_in": "r²SCAN", "starting_structure": "a calculated one from the Materials Project"}, "ground_state": {"method": "r²SCAN", "program": "dft", "energy_above_hull_meV_per_atom": 0, "magnetic_order": "antiferromagnetic"}, "notes_on_the_results": {"notes": ["At Sn1 the calculation gives a contact hyperfine field of zero.", "At Sn2 the calculation gives a contact hyperfine field of size 0.2 T."]}, "run_times": {"this_property": ["r²SCAN single point with electric field gradients (22 atoms, 405 k-points, spin-polarised): 11 min on 16 vCPUs (AMD EPYC).", "r²SCAN single point with electric field gradients, 2 runs (22 atoms, 192 k-points, spin-polarised): 25 to 30 min each on 32 vCPUs (AMD EPYC).", "r²SCAN single point with electric field gradients, with its SCF unconverged, 4 runs (22 atoms, 192 k-points, spin-polarised): 8.3 to 18 min each on 16 vCPUs (AMD EPYC), summing to 53 min.", "r²SCAN single point, with its SCF unconverged (22 atoms, 192 k-points, spin-polarised): 7.9 min on 16 vCPUs (AMD EPYC).", "r²SCAN single point (22 atoms, 192 k-points, spin-polarised): 17 min on 32 vCPUs (AMD EPYC).", "Together these used 58 vCPU-hours."]}}